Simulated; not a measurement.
{"series": "Crystals in I4/mmm with 1 Ca, 2 Ni and 2 X in the primitive cell: Hall coefficients", "what_changes": "the element X, and at times its site or the structure's type", "about": "These values are gathered from the members' own records, and the series may have further members that aren't given here. A pair of members is compared in the methods that have both. The methods disagree on it if two put it in opposite orders, each by more than any stated margin, and it's otherwise too close to tell if one is within that margin. Signs are counted likewise. A percentage is null where the mean size is within the margin. Agreement between methods doesn't show that they're right.", "quantities": [{"quantity": "the mean weak-field Hall coefficient at 295 K, for equal mean free paths, in 1e-10 m³/C", "methods_and_checks": ["Plane-wave PAW DFT, on perfect crystals at zero pressure, some of which may really be disordered, or stable only at another pressure or temperature. The main method is r²SCAN. Every method takes the main one's 0 K lattice. The transport is semiclassical, and the scattering isn't calculated: all states are assumed to have equal paths. The mean is a third of the Hall tensor's trace, and is negative for electrons. Our Hall coefficients missed their lab check, which was fixed beforehand for equal paths. In 15 nonmagnetic compounds at room temperature, two of them silicides and none an aluminide, the main method's differed from the measured ones by a median 59%, with one sign wrong, and 5 of 14 elements' signs were wrong too. For equal times the compounds' differed by 57%, with no sign wrong. With the phonons' own scattering they differed by 39%, with no sign wrong, in the 14 that gave a value. Most of the measurements are of films or were read off figures, and three doubtful ones were left out. Other studies of three of our worst misses, which we looked for only afterwards, differ from those used by up to tenfold and lie nearer to ours, so these figures may overstate our errors up to twofold."], "members": [{"member": "CaNi2Si2 (I4/mmm)", "note": "In HSE06 the program warned of a possible lower state, with a gap or unpaired spins, though true metals can get that warning too. None was searched for. In r²SCAN its bands' parts of the mean Hall coefficient for equal paths nearly cancel, so unequal scattering could change even its sign.", "r²SCAN": 0.461, "PBEsol": 0.446, "LAK": 0.464, "HSE06": 0.449}, {"member": "CaNi2P2 (I4/mmm)", "note": "In HSE06 the program warned of a possible lower state, with a gap or unpaired spins, though true metals can get that warning too. None was searched for. In r²SCAN its bands' parts of the mean Hall coefficient for equal paths nearly cancel, so unequal scattering could change even its sign.", "r²SCAN": -0.265, "PBEsol": -0.256, "LAK": -0.261, "HSE06": -0.337}, {"member": "CaNi2Ge2 (I4/mmm)", "note": "In HSE06 the program warned of a possible lower state, with a gap or unpaired spins, though true metals can get that warning too. None was searched for. In r²SCAN its bands' parts of the mean Hall coefficient for equal paths nearly cancel, so unequal scattering could change even its sign.", "r²SCAN": 0.443, "PBEsol": 0.452, "LAK": 0.472, "HSE06": 0.458, "r²SCAN with spin–orbit coupling": 0.432}, {"member": "CaNi2As2 (I4/mmm)", "note": "In HSE06 the program warned of a possible lower state, with a gap or unpaired spins, though true metals can get that warning too. None was searched for.", "r²SCAN": 1.0, "PBEsol": 1.11, "LAK": 0.992, "HSE06": 0.85, "r²SCAN with spin–orbit coupling": 0.994}], "agreement": {"margin": 0.05, "all methods": {"on_each_member's_sign": {"agree": 4, "disagree": 0}, "on_each_pair's_order": {"agree": 5, "disagree": 0, "too_close_to_tell": 1}}, "PBEsol against r²SCAN": {"on_each_member's_sign": {"agree": 4, "disagree": 0}, "on_each_pair's_order": {"agree": 5, "disagree": 0, "too_close_to_tell": 1}, "mean_difference": 0.0283, "mean_absolute_difference_as_percent_of_the_mean_size": 6.6, "mean_absolute_difference_in_changes_between_members_as_percent_of_their_mean_size": 9.8}, "LAK against r²SCAN": {"on_each_member's_sign": {"agree": 4, "disagree": 0}, "on_each_pair's_order": {"agree": 5, "disagree": 0, "too_close_to_tell": 1}, "mean_difference": 0.007, "mean_absolute_difference_as_percent_of_the_mean_size": 2.0, "mean_absolute_difference_in_changes_between_members_as_percent_of_their_mean_size": 2.9}, "HSE06 against r²SCAN": {"on_each_member's_sign": {"agree": 4, "disagree": 0}, "on_each_pair's_order": {"agree": 5, "disagree": 0, "too_close_to_tell": 1}, "mean_difference": -0.0548, "mean_absolute_difference_as_percent_of_the_mean_size": 11.5, "mean_absolute_difference_in_changes_between_members_as_percent_of_their_mean_size": 14.6}, "r²SCAN with spin–orbit coupling against r²SCAN": {"on_each_member's_sign": {"agree": 2, "disagree": 0}, "on_each_pair's_order": {"agree": 1, "disagree": 0}, "mean_difference": -0.0085, "mean_absolute_difference_as_percent_of_the_mean_size": 1.2, "mean_absolute_difference_in_changes_between_members_as_percent_of_their_mean_size": 0.9}}}, {"quantity": "the mean weak-field Hall coefficient at 295 K, for equal relaxation times, in 1e-10 m³/C", "methods_and_checks": ["Plane-wave PAW DFT, on perfect crystals at zero pressure, some of which may really be disordered, or stable only at another pressure or temperature. The main method is r²SCAN. Every method takes the main one's 0 K lattice. The transport is semiclassical, and the scattering isn't calculated: all states are assumed to have equal times. The mean is a third of the Hall tensor's trace, and is negative for electrons. Our Hall coefficients missed their lab check, which was fixed beforehand for equal paths. In 15 nonmagnetic compounds at room temperature, two of them silicides and none an aluminide, the main method's differed from the measured ones by a median 59%, with one sign wrong, and 5 of 14 elements' signs were wrong too. For equal times the compounds' differed by 57%, with no sign wrong. With the phonons' own scattering they differed by 39%, with no sign wrong, in the 14 that gave a value. Most of the measurements are of films or were read off figures, and three doubtful ones were left out. Other studies of three of our worst misses, which we looked for only afterwards, differ from those used by up to tenfold and lie nearer to ours, so these figures may overstate our errors up to twofold."], "members": [{"member": "CaNi2Si2 (I4/mmm)", "note": "In HSE06 the program warned of a possible lower state, with a gap or unpaired spins, though true metals can get that warning too. None was searched for. In r²SCAN its bands' parts of the mean Hall coefficient for equal paths nearly cancel, so unequal scattering could change even its sign.", "r²SCAN": 0.874, "PBEsol": 0.852, "LAK": 0.9, "HSE06": 0.759}, {"member": "CaNi2P2 (I4/mmm)", "note": "In HSE06 the program warned of a possible lower state, with a gap or unpaired spins, though true metals can get that warning too. None was searched for. In r²SCAN its bands' parts of the mean Hall coefficient for equal paths nearly cancel, so unequal scattering could change even its sign.", "r²SCAN": -0.194, "PBEsol": -0.173, "LAK": -0.191, "HSE06": -0.29}, {"member": "CaNi2Ge2 (I4/mmm)", "note": "In HSE06 the program warned of a possible lower state, with a gap or unpaired spins, though true metals can get that warning too. None was searched for. In r²SCAN its bands' parts of the mean Hall coefficient for equal paths nearly cancel, so unequal scattering could change even its sign.", "r²SCAN": 1.1, "PBEsol": 1.09, "LAK": 1.14, "HSE06": 1.01, "r²SCAN with spin–orbit coupling": 1.08}, {"member": "CaNi2As2 (I4/mmm)", "note": "In HSE06 the program warned of a possible lower state, with a gap or unpaired spins, though true metals can get that warning too. None was searched for.", "r²SCAN": 0.797, "PBEsol": 0.937, "LAK": 0.592, "HSE06": 0.558, "r²SCAN with spin–orbit coupling": 0.819}], "agreement": {"margin": 0.05, "all methods": {"on_each_member's_sign": {"agree": 4, "disagree": 0}, "on_each_pair's_order": {"agree": 5, "disagree": 1}}, "PBEsol against r²SCAN": {"on_each_member's_sign": {"agree": 4, "disagree": 0}, "on_each_pair's_order": {"agree": 5, "disagree": 1}, "mean_difference": 0.0323, "mean_absolute_difference_as_percent_of_the_mean_size": 6.5, "mean_absolute_difference_in_changes_between_members_as_percent_of_their_mean_size": 13.1}, "LAK against r²SCAN": {"on_each_member's_sign": {"agree": 4, "disagree": 0}, "on_each_pair's_order": {"agree": 6, "disagree": 0}, "mean_difference": -0.034, "mean_absolute_difference_as_percent_of_the_mean_size": 9.2, "mean_absolute_difference_in_changes_between_members_as_percent_of_their_mean_size": 19.1}, "HSE06 against r²SCAN": {"on_each_member's_sign": {"agree": 4, "disagree": 0}, "on_each_pair's_order": {"agree": 6, "disagree": 0}, "mean_difference": -0.135, "mean_absolute_difference_as_percent_of_the_mean_size": 18.2, "mean_absolute_difference_in_changes_between_members_as_percent_of_their_mean_size": 11.8}, "r²SCAN with spin–orbit coupling against r²SCAN": {"on_each_member's_sign": {"agree": 2, "disagree": 0}, "on_each_pair's_order": {"agree": 1, "disagree": 0}, "mean_difference": 0.001, "mean_absolute_difference_as_percent_of_the_mean_size": 2.2, "mean_absolute_difference_in_changes_between_members_as_percent_of_their_mean_size": 13.9}}}, {"quantity": "the transverse magnetoresistance at 295 K, in 10 T and for a path of 10 nm, in %", "methods_and_checks": ["Plane-wave PAW DFT, on perfect crystals at zero pressure, some of which may really be disordered, or stable only at another pressure or temperature. The main method is r²SCAN. Every method takes the main one's 0 K lattice. The transport is semiclassical, and the scattering isn't calculated: all states are assumed to have equal paths. It's a mean over three axes at right angles, and has no lab check."], "members": [{"member": "CaNi2Si2 (I4/mmm)", "note": "In HSE06 the program warned of a possible lower state, with a gap or unpaired spins, though true metals can get that warning too. None was searched for. In r²SCAN, PBEsol and LAK the program warned that the magnetoresistance hadn't converged for some directions of the field.", "r²SCAN": 1.2, "PBEsol": 1.2, "LAK": 1.2, "HSE06": 1.2}, {"member": "CaNi2P2 (I4/mmm)", "note": "In HSE06 the program warned of a possible lower state, with a gap or unpaired spins, though true metals can get that warning too. None was searched for.", "r²SCAN": 0.35, "PBEsol": 0.37, "LAK": 0.34, "HSE06": 0.34}, {"member": "CaNi2Ge2 (I4/mmm)", "note": "In HSE06 the program warned of a possible lower state, with a gap or unpaired spins, though true metals can get that warning too. None was searched for.", "r²SCAN": 1.1, "PBEsol": 1.1, "LAK": 1.1, "HSE06": 1.2, "r²SCAN with spin–orbit coupling": 1.0}, {"member": "CaNi2As2 (I4/mmm)", "note": "In HSE06 the program warned of a possible lower state, with a gap or unpaired spins, though true metals can get that warning too. None was searched for. In r²SCAN and HSE06 the program warned that the magnetoresistance hadn't converged for some directions of the field.", "r²SCAN": 0.76, "PBEsol": 0.78, "LAK": 0.73, "HSE06": 0.7, "r²SCAN with spin–orbit coupling": 0.7}], "agreement": {"margin": 0.01, "all methods": {"on_each_member's_sign": {"agree": 4, "disagree": 0}, "on_each_pair's_order": {"agree": 5, "disagree": 0, "too_close_to_tell": 1}}, "PBEsol against r²SCAN": {"on_each_member's_sign": {"agree": 4, "disagree": 0}, "on_each_pair's_order": {"agree": 6, "disagree": 0}, "mean_difference": 0.01, "mean_absolute_difference_as_percent_of_the_mean_size": 1.2, "mean_absolute_difference_in_changes_between_members_as_percent_of_their_mean_size": 2.8}, "LAK against r²SCAN": {"on_each_member's_sign": {"agree": 4, "disagree": 0}, "on_each_pair's_order": {"agree": 6, "disagree": 0}, "mean_difference": -0.01, "mean_absolute_difference_as_percent_of_the_mean_size": 1.2, "mean_absolute_difference_in_changes_between_members_as_percent_of_their_mean_size": 3.5}, "HSE06 against r²SCAN": {"on_each_member's_sign": {"agree": 4, "disagree": 0}, "on_each_pair's_order": {"agree": 5, "disagree": 0, "too_close_to_tell": 1}, "mean_difference": 0.0075, "mean_absolute_difference_as_percent_of_the_mean_size": 5.0, "mean_absolute_difference_in_changes_between_members_as_percent_of_their_mean_size": 17.0}, "r²SCAN with spin–orbit coupling against r²SCAN": {"on_each_member's_sign": {"agree": 2, "disagree": 0}, "on_each_pair's_order": {"agree": 1, "disagree": 0}, "mean_difference": -0.08, "mean_absolute_difference_as_percent_of_the_mean_size": 8.6, "mean_absolute_difference_in_changes_between_members_as_percent_of_their_mean_size": 11.8}}}]}